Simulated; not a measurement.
{"material": "amorphous Hf₇₃Ta₂₇ oxide", "family": "amorphous high-κ oxides", "design": {"base": "Hf", "second": "Ta", "second_percent": 27, "third": null, "third_percent": 0, "fourth": null, "fourth_percent": 0, "nitrogen": 0}, "nominal_atomic_percent": {"Hf": 23.29, "O": 68.1, "Ta": 8.61}, "method": "One cell of this glass, which learned potentials quenched from the melt and DFT then relaxed. One cell's values scatter about the glass's. Springs kept the hot anions from pairing. So fast a quench leaves more disorder than a real glass has, and the composition may really crystallise or unmix. VASP then calculated the cells in r²SCAN+rVV10 at one k-point, without spin. A cell counts as relaxed if no force is over 0.15 eV/Å. A learned potential proposes how the ions follow a strain or a field, and directions in which it slides are pinned. That can leave one cell's modulus a fifth too high. The moduli are Voigt's averages, an upper bound. Neighbours are counted within 1.32 times the cation's usual distance to its three nearest anions, and their means are over the cations. The mean bond length averages each kind of bond's median. The formation energy is from the elements' crystals and molecules, whose runs had their own cutoff and k-meshes, with no correction. The electrons' responses are plain r²SCAN's. The spectrum is of independent electrons on a finer mesh, with the empty bands raised by HSE06's shift. Tauc's line is fitted where α is 30,000 to 200,000 per cm, and no gap is given where it ends well below the cells' lowest transitions. The index is at 633 nm, from ε∞ in a finite field, with that spectrum's dispersion.", "check_against_measurements": {"summary": "Against measurements on dense films and bulk glasses of oxides and oxynitrides, this method's mean error, and its root-mean-square error in a change, were: density 1% low and 5% (45 cases); Young's modulus 18% low and 21% (29 cases); index 1% high and 3% (34 cases); dielectric constant κ 3% low and 37% (76 cases); Tauc gap 13% low and 23% (31 cases, and 1 with no value). Over amorphous materials of all sorts, they were 1% high and 2% for 50 bond lengths, and 1% high and 13% for 53 coordination numbers. No formation energy or thermal conductivity was compared.", "properties": {"density": {"bar": "met", "least_change_taken_as_resolved": "12%"}, "Young's modulus": {"bar": "missed, with an error in a change of 21% (23% among films), against a bar of 11% and 64% for predicting no change", "least_change_taken_as_resolved": "26%"}, "refractive index": {"bar": "missed, with an error in a change of 4.1% among films, against a bar of 3.5% and 19% for predicting no change", "least_change_taken_as_resolved": "7%"}, "dielectric constant κ": {"bar": "missed, with an error in a change of 37% (45% among films), against a bar of 15% and 90% for predicting no change", "least_change_taken_as_resolved": "57%"}, "Tauc gap": {"bar": "missed, with an error in a change of 23%, against a bar of 9% and 39% for predicting no change", "least_change_taken_as_resolved": "26%"}, "mean bond length": {"bar": "missed, with an error in a change of 2.7% among films, against a bar of 2% and 22% for predicting no change", "least_change_taken_as_resolved": "4%"}, "mean coordination number": {"bar": "missed, with an error in a change of 13% (15% among films), against a bar of 10% and 69% for predicting no change", "least_change_taken_as_resolved": "17%"}}}, "atoms_in_the_cell": {"Hf": 23, "O": 66, "Ta": 8}, "density_g_per_cm3": 9.325, "youngs_modulus_gpa": 150.614, "mean_coordination": 6.387, "mean_bond_length_angstrom": 2.081, "formation_energy_ev_per_atom": -3.541, "static_dielectric_constant": 19.433, "refractive_index": 2.139, "tauc_gap_ev": 4.963, "bulk_modulus_gpa": 115.464, "shear_modulus_gpa": 58.715, "electronic_dielectric_constant": 4.426, "hse06_gap_between_levels_at_gamma_ev": 4.874, "failures": [], "structure_from_the_learned_potential": {"cubic_cell_side_angstrom": 10.628, "positions_angstrom": {"Hf": [[4.184, 0.024, 10.393], [2.275, 1.951, 1.834], [2.224, 5.114, 1.503], [7.538, 7.381, 8.522], [4.803, 1.701, 7.496], [2.545, 8.196, 2.148], [0.401, 10.619, 10.553], [4.477, 7.177, 10.225], [5.984, 2.509, 1.377], [7.115, 6.642, 5.508], [8.73, 9.27, 4.825], [2.97, 2.947, 4.953], [6.828, 4.06, 8.537], [7.542, 4.025, 3.657], [1.251, 10.524, 4.896], [0.353, 7.345, 10.3], [1.26, 2.114, 7.806], [3.791, 3.928, 9.573], [4.283, 8.783, 7.117], [7.426, 5.822, 0.687], [4.08, 6.38, 4.623], [6.06, 0.785, 4.703], [5.944, 8.948, 2.466]], "O": [[0.905, 8.912, 0.911], [1.276, 0.175, 8.638], [5.599, 7.875, 8.468], [8.603, 3.045, 5.47], [3.53, 1.793, 9.099], [2.431, 6.974, 0.353], [4.851, 2.278, 5.413], [2.916, 3.661, 2.951], [5.815, 0.636, 9.14], [8.549, 5.565, 2.399], [8.42, 4.139, 10.131], [9.933, 7.839, 3.959], [0.559, 5.308, 9.794], [8.738, 5.453, 4.842], [2.158, 1.367, 3.856], [6.527, 4.367, 1.878], [4.082, 8.873, 0.982], [1.883, 9.216, 3.674], [6.208, 7.371, 1.014], [2.976, 7.213, 6.245], [6.958, 2.366, 7.411], [0.423, 6.518, 1.671], [5.333, 7.491, 5.849], [7.257, 8.052, 3.977], [10.473, 9.133, 6.137], [8.948, 2.708, 2.935], [6.338, 5.844, 9.6], [3.644, 9.168, 9.055], [6.096, 10.278, 0.804], [5.722, 3.28, 10.156], [2.373, 9.661, 6.524], [6.404, 2.344, 3.418], [2.41, 3.378, 0.358], [0.456, 4.91, 4.219], [7.652, 10.439, 3.254], [4.25, 1.558, 1.382], [2.569, 6.337, 3.117], [7.726, 1.686, 0.903], [7.868, 0.315, 5.83], [9.874, 3.268, 7.637], [1.394, 7.442, 8.348], [4.946, 3.776, 7.832], [3.089, 4.847, 5.731], [0.299, 2.156, 9.784], [1.02, 3.111, 5.794], [2.315, 0.384, 0.505], [2.825, 1.631, 6.612], [10.55, 0.967, 6.585], [4.1, 5.273, 0.531], [5.175, 10.482, 6.502], [8.056, 8.089, 6.608], [8.66, 0.98, 8.754], [3.561, 5.965, 8.719], [8.867, 6.849, 10.184], [9.092, 10.374, 0.727], [7.715, 9.142, 9.384], [0.272, 3.975, 1.495], [5.005, 10.332, 3.566], [10.037, 0.063, 3.952], [0.275, 1.2, 1.712], [7.466, 5.58, 7.306], [10.34, 9.023, 9.254], [0.323, 5.668, 6.864], [2.157, 3.953, 8.139], [4.466, 7.799, 3.239], [5.929, 5.276, 4.484]], "Ta": [[9.101, 0.953, 2.374], [10.297, 3.817, 10.399], [2.218, 5.776, 7.342], [0.888, 9.173, 7.672], [10.117, 6.173, 3.26], [10.151, 4.264, 5.871], [7.483, 0.157, 10.089], [8.758, 1.639, 6.953]]}}, "structure_relaxed_by_dft": {"cubic_cell_side_angstrom": 10.558, "positions_angstrom": {"Hf": [[4.093, 0.098, 10.362], [2.132, 2.063, 1.777], [2.293, 5.16, 1.49], [7.525, 7.335, 8.451], [4.782, 1.695, 7.44], [2.514, 8.255, 2.128], [0.318, 10.535, 10.496], [4.474, 7.218, 10.126], [5.939, 2.432, 1.375], [7.044, 6.574, 5.462], [8.711, 9.156, 4.763], [2.963, 2.952, 4.887], [6.853, 4.022, 8.5], [7.481, 4.0, 3.62], [1.27, 0.008, 4.906], [0.327, 7.288, 10.184], [1.368, 2.059, 7.815], [3.824, 3.986, 9.488], [4.237, 8.718, 7.052], [7.369, 5.79, 0.703], [4.003, 6.336, 4.566], [6.031, 0.738, 4.694], [5.902, 8.903, 2.45]], "O": [[0.824, 8.831, 0.907], [1.354, 0.124, 8.692], [5.57, 7.743, 8.313], [8.54, 2.957, 5.458], [3.43, 1.811, 8.983], [2.437, 6.997, 0.361], [4.847, 2.279, 5.369], [2.989, 3.743, 2.932], [5.731, 0.653, 9.1], [8.542, 5.489, 2.355], [8.406, 4.114, 10.105], [9.896, 7.778, 3.774], [0.563, 5.245, 9.68], [8.698, 5.401, 4.787], [2.081, 1.465, 3.761], [6.482, 4.312, 1.855], [4.096, 8.898, 0.992], [1.926, 9.277, 3.674], [6.203, 7.394, 0.973], [2.928, 7.175, 6.175], [6.95, 2.277, 7.422], [0.362, 6.347, 1.507], [5.267, 7.471, 5.725], [7.225, 7.947, 3.915], [10.427, 8.985, 5.965], [8.909, 2.722, 2.934], [6.319, 5.79, 9.522], [3.702, 9.085, 9.032], [5.995, 10.452, 0.922], [5.7, 3.252, 10.085], [2.346, 9.588, 6.517], [6.38, 2.278, 3.381], [2.406, 3.466, 0.276], [0.474, 4.758, 4.211], [7.559, 10.345, 3.253], [4.121, 1.663, 1.329], [2.33, 6.426, 3.153], [7.756, 1.736, 0.86], [7.851, 0.257, 5.802], [9.821, 3.157, 7.602], [1.36, 7.449, 8.263], [4.971, 3.761, 7.754], [3.027, 4.82, 5.694], [0.329, 2.138, 9.747], [1.004, 2.97, 5.796], [2.23, 0.381, 0.588], [2.823, 1.537, 6.493], [10.549, 0.759, 6.717], [4.143, 5.315, 0.538], [5.167, 10.409, 6.476], [8.018, 8.031, 6.545], [8.651, 0.885, 8.756], [3.533, 5.967, 8.665], [8.816, 6.782, 10.087], [8.951, 10.23, 0.787], [7.475, 9.023, 9.467], [0.436, 3.835, 1.582], [4.92, 10.212, 3.602], [9.972, 0.111, 3.954], [0.198, 1.19, 1.669], [7.471, 5.517, 7.244], [10.154, 8.962, 9.149], [0.282, 5.598, 6.836], [2.189, 3.935, 8.051], [4.421, 7.659, 3.113], [5.86, 5.22, 4.452]], "Ta": [[9.001, 0.949, 2.389], [10.282, 3.779, 10.404], [2.169, 5.768, 7.299], [0.778, 9.188, 7.586], [10.147, 6.075, 3.198], [10.08, 4.183, 5.828], [7.404, 0.169, 10.061], [8.72, 1.569, 6.945]]}}, "run_times": ["melt and quench on the learned potential PET-MAD-S 1.6 (with VASP's single points, to correct its pressure), 5 runs (97 atoms): 5,917 to 6,650 s each on 4 vCPUs (AMD EPYC).", "r²SCAN+rVV10 relaxation in VASP, 6 runs (97 to 104 atoms): 406 to 1,076 s each on 16 vCPUs (AMD EPYC).", "r²SCAN response to a field in VASP, 4 runs (97 to 104 atoms): 1,819 to 2,866 s each on 16 vCPUs (AMD EPYC).", "r²SCAN+rVV10 force constants in VASP, 4 runs (97 to 104 atoms): 488 to 870 s each on 16 vCPUs (AMD EPYC, Intel Xeon).", "r²SCAN+rVV10 elastic constants in VASP, 6 runs (97 to 104 atoms): 968 to 1,805 s each on 16 vCPUs (AMD EPYC).", "HSE06 levels in VASP, 4 runs (97 to 104 atoms): 205 to 533 s each on 16 vCPUs (AMD EPYC).", "r²SCAN optical spectrum in VASP, 4 runs (97 to 104 atoms): 461 to 1,309 s each on 16 vCPUs (AMD EPYC, Intel Xeon).", "melt and quench on the learned potential PET-MAD-S 1.6 (104 atoms): 5,096 s on 4 vCPUs (Intel Xeon)."]}